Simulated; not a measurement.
{"formula": "KAlSiO4", "space_group": "P6_3", "property": "piezoelectric response", "method": {"name": "r²SCAN, from the Berry phases and stresses of strained cells, the Born charges and the vibrations at Γ, at 0 K", "program": "dft", "known_error": "In our tests of r²SCAN on three crystals like wurtzite, d₃₃ was 2 to 20% from the measured one, and a soft crystal's coefficients, or those whose electrons' and atoms' parts largely cancel, can be much further off."}, "notes": ["The coefficients are the independent ones of one domain, in Voigt's notation, with x along a and y in the plane of a and b. e is for a held strain, and d for a free crystal. Both change sign in the inverted crystal.", "The remaining notes are on the crystal's structure and ground state.", "The gap in r²SCAN is typically 20 to 30% too narrow, by our tests."], "caution": "Some of these results are doubtful; see the notes after them.", "values": {"largest_longitudinal_e_C_per_m2": 0.4, "largest_longitudinal_d_pC_per_N": 2.1, "largest_shear_d_pC_per_N": null, "size_of_hydrostatic_d_pC_per_N": 1.1, "largest_longitudinal_g_mV_m_per_N": 36.5, "largest_thickness_coupling_k2_percent": 1.3, "largest_shear_thickness_coupling_k2_percent": 0.6, "largest_clamped_film_e31f_C_per_m2": null, "largest_harvesting_figure_GPa": null, "e_C_per_m2": {"e14": 0.16, "e15": -0.06, "e31": 0.0, "e33": -0.4}, "d_pC_per_N": null, "elastic_constants_GPa": {"C11": 107, "C12": 29.3, "C13": 32.9, "C33": 206, "C44": 15.1}}, "structure": {"cell": {"a": 5.147, "c": 8.777}, "sites": [["K", "2a", 0, 0, 0], ["Al", "2b", "1/3", "2/3", 0.1929], ["Si", "2b", "1/3", "2/3", 0.8108], ["O", "2b", "1/3", "2/3", 0.9951], ["O", "6c", 0.0149, 0.6239, 0.7527]], "relaxed_in": "r²SCAN", "starting_structure": "a calculated one from the Materials Project"}, "ground_state": {"method": "r²SCAN", "program": "dft", "energy_above_hull_meV_per_atom": 0, "magnetic_order": "none"}, "notes_on_the_results": {"notes": ["Strain coefficients, for a free crystal, as calculated but too unsure to count: d₁₄ = 10.8, d₁₅ = −3.6, d₃₁ = 0.5 and d₃₃ = −2.1 pC/N.", "The longitudinal e is largest in size along c, at −0.40 C/m². Of that, −0.05 comes from the electrons with the atoms held, and −0.35 from the atoms' shifts, to which the vibration at 431 cm⁻¹ (67% O and 23% Al, by kinetic energy) gives −0.19.", "A plate's most nearly longitudinal thickness vibration has a coupling k² of up to 1.3%, with the plate's normal along c. Along it, the static permittivity with the cell held is 6.4, and the stiffness against stretching is 206 GPa. A shear thickness vibration's k² is up to 0.6%, with the normal along any direction 69° from c. Its motion is along (x, y, z) = (−0.23, −0.51, 0.83) if the normal lies between x and z, with an e of 0.11 C/m² in size and a stiffness at zero field of 35.7 GPa. The static permittivity along that normal is 5.9.", "A clamped film's transverse coefficient e₃₁,f is too unsure to count as a result, since a small error in the forces would change it by more than a quarter.", "The strain coefficients d are too unsure to count one by one, since together they would change by more than a quarter with C₁₁, C₂₂, … C₆₆ each 1 GPa stiffer and the vibrations stiffer by their likely error. Most of that change comes from the vibrations, the lowest of which is at 58 cm⁻¹. So stiffened, the largest shear coefficient would be 5.4 pC/N. The largest longitudinal d is less sensitive, and is 2.1 pC/N in size, with the field along c. A plate's largest voltage coefficient g is less sensitive, and is 36.5 mV m/N in size, with the field along any direction 19° from c. The hydrostatic coefficient, which is the polarisation that an equal pressure on all sides gives, is less sensitive, and is 1.1 pC/N in size. For a field along the polar axis, in whichever sense gives the larger result, the least of the three principal strain coefficients is −0.5 pC/N. That is no further from zero than its error of 0.8 pC/N, so its sign isn't settled.", "Those oversensitive figures came out as follows: e₃₁,f 0.19 C/m², e₃₁,f²/ε 0.7 GPa and the largest shear coefficient 10.8 pC/N."]}, "run_times": {"this_property": ["r²SCAN DFPT Γ-point phonons, permittivity and Born charges with their ground state (14 atoms, 75 k-points, further k-points of its own for the field's response): 18 s on 16 vCPUs (AMD EPYC).", "r²SCAN single point with Berry-phase polarisation, 5 runs (14 atoms, 75 k-points): 5 to 57 s each on 4 vCPUs, summing to 85 s.", "Together these used 10 vCPU-minutes."]}}